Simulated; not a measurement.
{"formula": "C16H17NSi", "space_group": "P2_1/m", "property": "refractive index and optical absorption", "method": {"name": "r²SCAN+rVV10 by independent particles, moved to HSE06's gap, without excitons, local fields, phonons or spin–orbit coupling", "program": "dft", "known_error": "In our tests on three crystals of molecules or rare-gas atoms the refractive index was 6 to 9% too high, partly because their relaxed cells are denser than the measured ones."}, "notes": ["Local fields, which are strong in a molecule or a molecular ion, would lower the index most along its bonds, and can halve the birefringence.", "The onsets rest on HSE06's gap, which is too narrow in such crystals, and leave out excitons, which lower a real edge and so take back much of that error, or reverse it. In our two tests, that gap lay 0.3 and 0.4 eV above the measured edge of absorption.", "The remaining notes are on the crystal's structure and ground state.", "In a crystal of molecules, the gap in r²SCAN+rVV10 was typically 35 to 45% narrower than by G₀W₀ in our tests."], "values": {"refractive_index_at_long_wavelengths": 1.85, "electronic_permittivity": 3.43, "refractive_index_at_589_nm": 1.93, "refractive_index_at_589_nm_by_polarisation": {"along b": 1.58, "at 30° from a": 1.98, "at 36° from c": 2.19}, "birefringence_at_long_wavelengths": 0.5, "birefringence_at_589_nm": 0.613, "abbe_number": 13, "onset_of_direct_absorption_at_1_per_μm_eV": 3.83, "onset_above_band_gap_eV": 0.13, "onset_of_direct_absorption_at_10_per_μm_eV": 3.91, "direct_absorption_at_589_nm_per_μm": 0, "efficiency_of_an_ideal_solar_cell_0.5_μm_thick_by_direct_absorption_percent": 0.2}, "structure": {"cell": {"a": 9.048, "b": 6.9, "c": 10.465, "beta": 96.29}, "sites": [["N", "2e", 0.2523, 0.25, 0.4189], ["H", "2e", 0.0448, 0.25, 0.9719], ["H", "2e", 0.0725, 0.25, 0.738], ["H", "2e", 0.3486, 0.25, 0.7381], ["H", "2e", 0.4548, 0.25, 0.5289], ["H", "2e", 0.4442, 0.25, 0.9885], ["H", "2e", 0.653, 0.25, 0.1662], ["H", "2e", 0.6717, 0.25, 0.3987], ["H", "2e", 0.7733, 0.25, 0.9643], ["H", "2e", 0.8215, 0.25, 0.6101], ["H", "4f", 0.2783, 0.1214, 0.9443], ["H", "4f", 0.311, 0.582, 0.2643], ["H", "4f", 0.4731, 0.0468, 0.317], ["H", "4f", 0.4493, 0.5499, 0.1595], ["Si", "2e", 0.2973, 0.25, 0.1718], ["C", "2e", -0.004, 0.25, 0.0619], ["C", "2e", 0.0177, 0.25, 0.2924], ["C", "2e", 0.0326, 0.25, 0.531], ["C", "2e", 0.0881, 0.25, 0.1774], ["C", "2e", 0.1036, 0.25, 0.4167], ["C", "2e", 0.1233, 0.25, 0.6487], ["C", "2e", 0.2755, 0.25, 0.6492], ["C", "2e", 0.3348, 0.25, 0.5311], ["C", "2e", 0.3241, 0.25, -0.0048], ["C", "2e", 0.7733, 0.25, 0.1687], ["C", "2e", 0.7922, 0.25, 0.4055], ["C", "2e", 0.8404, 0.25, 0.0569], ["C", "2e", 0.8603, 0.25, 0.2886], ["C", "2e", 0.8744, 0.25, 0.522], ["C", "4f", 0.3921, 0.0203, 0.2337]], "relaxed_in": "r²SCAN+rVV10", "starting_structure": "a measured one from the Crystallography Open Database"}, "ground_state": {"method": "r²SCAN+rVV10", "program": "dft", "energy_above_hull_meV_per_atom": 168, "magnetic_order": "none"}, "notes_on_the_results": {"notes": ["Every transition is moved up by 0.64 eV, which makes the least direct gap 3.75 eV, as in HSE06. The band gap in HSE06 is 3.70 eV, and without phonons nothing is absorbed between the two.", "The transition across r²SCAN+rVV10's least direct gap, at Γ, is forbidden or nearly so: its Kane energy 2|p|²/m is under 0.01 eV. The first transition at that point whose mean Kane energy is 1 eV or more lies 0.26 eV higher.", "Some polarisation reaches 1 per μm at 3.81 eV, and at 4.05 eV all of them do, a spread of 0.24 eV. The first polarisation lies at 17° from c and the last along b, 90° apart.", "Up to 11 eV, the mean ε₂, smoothed by 0.1 eV, has 6 peaks, of which the lowest in energy and the most prominent are 5.5 at 4.1 eV, 5.5 at 4.6 eV, 2.7 at 5.3 eV and 1.6 at 7.4 eV."]}, "run_times": {"this_property": ["HSE06 single point with band energies (70 atoms, 12 k-points, bands at 6 k-points): 22 s on 32 vCPUs (AMD EPYC).", "r²SCAN+rVV10 single point with independent-particle optics (70 atoms, 24 k-points, 252 bands, k·p interpolation between the k-points): 39 s on 16 vCPUs (AMD EPYC).", "r²SCAN+rVV10 single point with independent-particle optics (70 atoms, 24 k-points, 1 k-point for the optics, 96 empty bands): 25 s on 16 vCPUs (AMD EPYC).", "Together these used 29 vCPU-minutes."]}}